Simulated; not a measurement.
{"formula": "La2NiTiO6", "space_group": "P2_1/c", "property": "quasiparticle band gap", "method": {"name": "G₀W₀ from r²SCAN, without phonons or spin–orbit coupling", "program": "VASP 6.6.1", "known_error": "In our tests on 16 magnetic insulators of 3d metals, G₀W₀ from r²SCAN missed the measured gap, mostly an optical one, by 0.35 eV on average and by 1.1 at worst, and was usually too narrow."}, "notes": ["The d orbitals of Ni are filled as in the ground state, but neither r²SCAN nor G₀W₀ has a U.", "In our tests from r²SCAN on three crystals with straight Ni–O–Ni or Ni–F–Ni links, finding the basis's effect with parallel spins left the gap 0.2 to 0.35 eV too narrow.", "VASP gives the quasiparticle levels, in the ground state's magnetic order, and our own scripts extrapolate them in k-points and basis and interpolate them between k-points.", "The remaining notes are on the crystal's structure and ground state.", "In our tests on oxides of divalent Mn or Ni, the gap in r²SCAN with a U was mostly too narrow, by up to 1.8 eV.", "r²SCAN+U can choose the wrong magnetic order, or give one to a crystal that really has none."], "structure": {"cell": {"a": 5.552, "b": 5.588, "c": 9.622, "beta": 125.27}, "sites": [["La", "4e", 0.2422, 0.0353, 0.7492], ["Ni", "2a", 0, 0, 0], ["Ti", "2d", 0.5, 0, 0.5], ["O", "4e", 0.1808, 0.2066, 0.4596], ["O", "4e", 0.2521, 0.72, 0.4578], ["O", "4e", 0.3348, 0.0176, 0.2571]], "relaxed_in": "r²SCAN+U (U = 2.4 eV on Ni and 1.4 eV on Ti)", "starting_structure": "a calculated one from the Open Quantum Materials Database"}, "values": {"band_gap_eV": null, "numerical_error_eV": 0.56}, "ground_state": {"method": "r²SCAN+U", "program": "our DFT code", "energy_above_hull_meV_per_atom": 0, "band_gap_eV": 3.5, "magnetic_order": "antiferromagnetic"}, "notes_on_the_results": {"notes": ["The gap is roughly 3.8 eV, but its numerical error is too large for it to be given as a value.", "By their charge within the atoms' spheres, the states at the top are 70% Ni d and 20% O p, and those at the bottom 39% Ti d and 37% Ni d. In these runs r²SCAN's own gap is 2.77 eV, and these two states lie 2.89 eV apart in it. The electrons' permittivity ε∞, in the RPA on r²SCAN's orbitals, is 5.3 on the finest mesh. The quasiparticles' weights Z are 0.68 at the top and 0.71 at the bottom.", "Convergence: meshes of 2 and 8 k-points, with the screening and the empty bands cut off at 100 eV, put the two edge states 4.28 eV apart. Extrapolating the mesh changes that by 0.00 eV, and extrapolating the basis by −0.44 eV. These steps are numerical, and only their sum is G₀W₀'s gap. The basis's effect was found on a coarse mesh, in the chemical cell with parallel spins, with cutoffs of up to 340 eV, and carried to these states by a fit on their orbitals. The gap's numerical error is about ±0.56 eV, mostly from the basis."]}, "run_times": {"this_property": ["VASP, G₀W₀@r²SCAN quasiparticle energies with ground states in r²SCAN+U and r²SCAN, 2 runs (2 k-points, 100 eV screening cutoff, spin-polarised): 6.7 min (20 atoms, 640 bands) and 38 min (40 atoms, 1,280 bands) on 16 vCPUs (AMD EPYC).", "VASP, G₀W₀@r²SCAN quasiparticle energies with ground states in r²SCAN+U and r²SCAN, 3 runs (spin-polarised): from 31 min (20 atoms, 2 k-points, 2,400 bands, 260 eV screening cutoff) to 3.9 h (40 atoms, 2×2×2 k-mesh, 1,280 bands, 100 eV screening cutoff) on 32 vCPUs, summing to 5.9 h.", "Together these used 200 vCPU-hours."]}}